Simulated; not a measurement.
{"formula": "NaNpPd2P2", "space_group": "P-3m1", "property": "orbital make-up of the electronic states", "method": {"name": "r²SCAN, with Löwdin's projections of the states", "program": "our DFT code", "known_error": "In our tests on 61 crystals, our DFT code and VASP agreed within 0.05 eV on a centre and 1 point on a share nine times in ten, but another choice of orbitals often changes a share by 10 to 60% of itself, and typically moves a centre by 0.1 eV, or by 0.3 for an early metal's d and 0.7 for a metal's p."}, "notes": ["Our DFT code projects the states on free atoms' orbitals, made orthogonal by Löwdin's method, and our own script averages over energy, so counts and shares are approximate.", "A shell's centre is the mean energy of the middle 80% of its filled states, over all its element's atoms, and its marks are the means around their 10% and 90% points. Its count includes its share of the bonds, so a formally empty shell has one too.", "Energies are from the Fermi level, and states are counted down to −12 eV, or −17 for Np 6d and P 3p. A shell may have gaps between its marks, so its centre is a mean and needn't be a level. Weight in a distant band can pull a mark far out, and the centre too.", "In reality the 5f states of Np are much changed by spin–orbit coupling and by correlation, which are left out, so their figures are only a rough guide.", "Densities of states are of both spins, and are converged to about 5%, except beside narrow peaks and in dips. Those at the Fermi level are averaged over about 0.1 eV, so beside a steep edge they take in its tail.", "The rest of the states lies in shells that aren't named, such as most elements' outer s, or in no orbital, as between the atoms. Most metals' empty p shells aren't projected on, so their neighbours' counts and shares take in part of that weight.", "The d shell of Np is wide enough to take in part of the neighbours' states, so its weight in the filled states and at the Fermi level can be too high.", "The remaining notes are on the crystal's structure and ground state.", "A partly filled 5f shell has several states in r²SCAN, and a calculation can end in one that is up to 0.1 eV per atom above the lowest, with another gap and another ranking of the magnetic orders. In our tests, r²SCAN's volumes for metals with moments on uranium, plutonium or americium ran from 6% too small to 15% too large.", "The ground state's moments on neptunium are the spins alone, without the orbital moments that spin–orbit coupling brings. The real moments on neptunium, and their order, may be quite different, and in many such metals they vanish.", "DFT can miss strong correlation in the 5f bands of neptunium, so the real states at the Fermi level may be quite different.", "r²SCAN can give a metal moments that are too large, or that the real one lacks, and can choose the wrong order."], "caution": "The crystal's structure or ground state is in some doubt; see the notes after the results.", "values": {"filled_shells": {"Np 6d": {"electrons_per_atom": 2.3, "centre_eV": null, "lower_mark_eV": null, "upper_mark_eV": -0.7}, "Np 5f": {"electrons_per_atom": 4.1, "centre_eV": -0.59, "lower_mark_eV": -1.6, "upper_mark_eV": -0.3}, "Pd 4d": {"electrons_per_atom": 9.3, "centre_eV": -3.3, "lower_mark_eV": -5.1, "upper_mark_eV": -1.3}, "P 3p": {"electrons_per_atom": 3.8, "centre_eV": -3.17, "lower_mark_eV": -5.3, "upper_mark_eV": -0.6}}, "states_at_the_fermi_level_per_eV_per_atom": 0.39, "mean_states_per_eV_per_atom_in_ranges_from_the_fermi_level": {"−1.5 to 0 eV": 1.07, "−0.3 to 0 eV": 0.64, "0 to 0.3 eV": 0.39, "0 to 1.5 eV": 0.38}, "shares_at_the_fermi_level_percent": {"P 3p": 32, "Np 5f": 30, "Pd 4d": 21, "Np 6d": 9, "the rest": 7}, "states_at_the_fermi_level_per_eV_per_atom_of_its_element": {"Np 6d": 0.21, "Np 5f": 0.71, "Pd 4d": 0.25, "P 3p": 0.37}}, "structure": {"cell": {"a": 4.06, "c": 8.227}, "sites": [["Na", "1a", 0, 0, 0], ["Np", "1b", 0, 0, 0.5], ["Pd", "2d", "1/3", "2/3", 0.2399], ["P", "2d", "1/3", "2/3", 0.7207]], "relaxed_in": "r²SCAN", "starting_structure": "a calculated one from the Alexandria database"}, "ground_state": {"method": "r²SCAN", "program": "our DFT code", "energy_above_hull_meV_per_atom": 0, "magnetic_order": "antiferromagnetic", "kind_of_order_is_decided_in_this_method": false}, "notes_on_the_results": {"notes": ["Part of Np 6d lies far down, among the s bands, which pull its lower mark down to −9.7 eV, and can pull its centre too, which comes out at −3.37 eV, so neither is given as a value.", "Within 1.5 eV of the Fermi level the density of states, per eV and atom and averaged over about 0.1 eV, is highest (1.91) at −0.60 eV. It stays above half of that from −0.93 to −0.28 eV. Within 1.5 eV of the Fermi level it is lowest (0.21) at +0.80 eV.", "The remaining notes are on the crystal's structure and ground state.", "The magnetic order is undecided, since the lowest states are too close to rank with confidence."]}, "run_times": {"this_property": ["Our DFT code, r²SCAN single point with density of states (12 atoms, 300 k-points, 1,444-point k-mesh for the density of states, spin-polarised): 77 s on 16 vCPUs (Intel Xeon)."]}}